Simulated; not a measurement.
{"formula": "Ag2ScInO4", "space_group": "P-3m1", "property": "doping limits", "method": {"name": "r²SCAN supercells of the charged native defects, at one k-point, corrected for their size, and set against HSE06's band edges", "program": "VASP 6.6.1, with our DFT code for the band edges and the permittivity, and pydefect 0.10.1 for the correction", "known_error": "Where two crystals' limits differed by 0.75 eV or more, the one with the lower value had reached the higher measured carrier density in 26 of 26 p-type pairs, mostly against three oxides, and 36 of 47 n-type ones, and in wide gaps the limits can be too hopeful by 0.7 eV or more."}, "notes": ["The limits are from vacancies of Ag, Sc, In and O; interstitial Ag, Sc, In and O; the antisites O on Ag, O on Sc, O on In, Ag on O, Sc on O, Sc on Ag, In on O, In on Ag, Ag on Sc, Ag on In and In on Sc. Net charges are in brackets, with any spin. With its electrons paired, each is taken at its usual charges, or, if it has none, at growing charges of both signs, up to one that is too great for it, and beyond 4 only as far as its ions' full charges lead. Unpaired electrons are tried where one of those states has a level for them. A listed state needn't be the defect's stable one anywhere in the gap, and at a high charge may include carriers that the host traps beside it. The supercell has 72 atoms, and its images lie 9.7 Å apart. There, at one mean-value k-point, away from Γ, VASP relaxed 124 defect structures with PBEsol, and then, with r²SCAN, each defect's best at each charge that it held. A relaxation stops, often at its first step in the second functional, once it is predicted to gain under 4 meV more in the first or 8 meV in the second, and that gain is counted. One that runs out of steps may have up to 50 meV left. The size correction (after Kumagai and Oba) uses a static permittivity of 7.9 to 11.8 by axis.", "A limit is the Fermi level at which the first of these native defects costs nothing, and says nothing of whether a dopant dissolves or is shallow.", "The remaining notes are on the crystal's structure and ground state.", "r²SCAN puts Cu's and Ag's filled d levels too high, so such a compound's gap is typically 0.8 to 1.5 eV too narrow, and can close."], "caution": "Some of these results are doubtful; see the notes after them.", "values": {"host_band_gap_eV": 2.18, "p_type_limit_above_valence_band_eV": -0.42, "n_type_limit_below_conduction_band_eV": -0.29, "growth_for_these_limits": "the one that needs the least gas"}, "structure": {"cell": {"a": 3.243, "c": 12.524}, "sites": [["Ag", "2d", "1/3", "2/3", 0.246], ["Sc", "1a", 0, 0, 0], ["In", "1b", 0, 0, 0.5], ["O", "2d", "1/3", "2/3", 0.0805], ["O", "2d", "1/3", "2/3", 0.4126]], "relaxed_in": "r²SCAN", "starting_structure": "a calculated one from the Open Quantum Materials Database"}, "ground_state": {"method": "r²SCAN", "program": "our DFT code", "energy_above_hull_meV_per_atom": 3, "magnetic_order": "none"}, "notes_on_the_results": {"notes": ["Aligned by the mean electrostatic potential, HSE06's valence-band top lies 0.64 eV below r²SCAN's, and its conduction-band bottom 0.29 eV above r²SCAN's, whose gap is 1.26 eV with the supercell's settings. The chemical potentials are bounded by the crystal's competing phases, calculated in our DFT code with r²SCAN at 0 K, and by O₂ at 1000 K and 1 bar, with free energies from CODATA and the NIST-JANAF tables. Any lower form of its own formula is ignored. These energies put the crystal 3 meV per atom above its competing phases of other formulas, which is within the functional's error, so it is taken as level with them, which narrows the chemical potentials' range or fixes them.", "p-type limit: −0.42 eV, counted from the valence-band top into the gap, and so inside the band. Only with the Fermi level there would In on Ag (2+) cost nothing. This is with chemical potentials, counted from the elements at 0 K, of 0.00 eV for Ag, −8.61 eV for Sc, −3.59 eV for In and −0.69 eV for O, in equilibrium with elemental Ag, solid AgInO₂ from the Materials Project, solid AgScO₂ from the Materials Project and solid In₂O₃ from the Materials Project. By these energies the crystal can't form from O₂ at 1000 K and 1 bar (−1.10 eV for O), so the growth that needs the least of that gas is taken, whether or not it is the best. For p-type doping it is usually the worst.", "In that growth, with the Fermi level at the valence-band top, the formation energies, in the order in which the donors would pin it, are 0.85 eV for In on Ag (2+), 0.66 eV for interstitial Ag (+), 2.00 eV for interstitial In (3+), 3.76 eV for Sc on O (5+), 1.54 eV for the O vacancy (2+), 2.34 eV for Ag on O (3+), 2.63 eV for interstitial Sc (3+), 2.28 eV for Sc on Ag (2+), 3.85 eV for Sc on O (3+), 2.61 eV for interstitial In (2+, spin 1/2), 2.72 eV for Ag on O (2+, spin 1/2), 4.30 eV for In on O (3+), 1.91 eV for In on Ag (+, spin 1/2), 2.48 eV for the O vacancy (+, spin 1/2), 2.64 eV for Ag on O (+), 5.36 eV for In on O (2+, spin 1/2), 5.87 eV for Sc on O (2+, spin 1/2), 3.46 eV for interstitial In (+), 6.57 eV for In on O (+), 6.69 eV for O on In (+) and 6.98 eV for Sc on O (+). Where a defect costs more at a greater charge, by these energies it never takes that charge with the Fermi level in the gap. In on Ag (2+) has 2 O at 1.99 Å, where Ag had 2 O at 2.08 Å.", "n-type limit: −0.29 eV, counted from the conduction-band bottom into the gap, and so inside the band. Only with the Fermi level there would the Ag vacancy (−) cost nothing. By HSE06's edges that is too near the edge to tell whether n-type doping is hindered. This is in the same growth.", "In that growth, with the Fermi level at the conduction-band bottom, the formation energies, in the order in which the acceptors would pin it, are 0.29 eV for the Ag vacancy (−), 0.59 eV for Ag on In (2−), 0.59 eV for Ag on Sc (2−), 0.46 eV for Ag on In (−, spin 1/2), 1.48 eV for the Sc vacancy (3−), 1.51 eV for the In vacancy (3−), 0.57 eV for Ag on Sc (−, spin 1/2), 1.55 eV for interstitial O (2−), 3.52 eV for O on Sc (3−), 1.27 eV for interstitial O (−, spin 1/2), 4.16 eV for O on In (3−), 2.85 eV for the Sc vacancy (2−, spin 1/2), 2.88 eV for the In vacancy (2−, spin 1/2), 3.81 eV for O on Sc (2−, spin 1/2), 3.87 eV for O on In (2−, spin 1/2), 2.01 eV for O on Ag (−), 4.52 eV for O on Sc (−), 4.65 eV for O on In (−) and 9.06 eV for In on O (−). Where a defect costs more at a greater charge, by these energies it never takes that charge with the Fermi level in the gap. Around the Ag vacancy (−), its 2 nearest O (at first 2.08 Å away) move about 0.05 Å outwards.", "O on Ag (+), O on Sc (+), O on Sc (3+), O on Sc (2+), O on In (3+), O on In (2+), Sc on O (4+), In on O (5+) and In on O (4+) are left out, since each doesn't hold that charge here, and takes electrons from the valence band or from distant atoms. O on Ag (3−), O on Ag (2−), O on Sc (5−), O on Sc (4−), O on In (5−), O on In (4−), Ag on O (−), Sc on O (−), In on O (3−), In on O (2−), In on Sc (2−) and In on Sc (−) are left out, since each doesn't hold that charge here, and gives electrons to the conduction band or to distant atoms. Whether a defect holds a charge was tested only in PBEsol or r²SCAN, so a state that is left out might be held with the Fermi level between r²SCAN's band edge and HSE06's. Both limits lie beyond r²SCAN's own band edges, so such a state could pin the Fermi level sooner. A hole or an electron in a wide orbital that is made of a band's own states is taken to move with that band's edge from r²SCAN to HSE06. The formation energies above include that change, which is 1.27 eV for O on In (+), 0.64 eV for the Sc vacancy (2−, spin 1/2) and 0.64 eV for the In vacancy (2−, spin 1/2)."]}, "run_times": {"this_property": ["Our DFT code, r²SCAN single point (8 atoms, 98 k-points): 7 s on 4 vCPUs (Intel Xeon).", "Our DFT code, HSE06 single point with band energies (8 atoms, 225 k-points, bands at 2 k-points): 63 s on 16 vCPUs (AMD EPYC).", "Our DFT code, r²SCAN single point with band energies (8 atoms, 225 k-points, bands at 4 k-points): 7 s on 4 vCPUs (Intel Xeon).", "Our DFT code, r²SCAN DFPT Γ-point phonons, permittivity and Born charges with their ground state (8 atoms, 225 k-points, further k-points of its own for the field's response): 25 s on 16 vCPUs (AMD EPYC).", "pydefect, finite-size charge corrections, 166 runs: 2 to 4 s each on 4 vCPUs, summing to 6.3 min.", "Its runs, timed or not, include those on the perfect crystal, and any on an element, but not those behind its hull of competing phases."]}}